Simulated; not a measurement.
{"formula": "Au4InSb2", "space_group": "P-1", "property": "Mössbauer parameters", "of": {"nucleus": "197Au"}, "method": {"name": "r²SCAN", "program": "dft", "known_error": "Those of linear gold(I) were 11 to 38% too small, and those of square-planar gold(III) up to 1.9 mm/s off, most of all where the measured one is near zero."}, "notes": ["Spin–orbit coupling is left out, which can move the gradients at and beside Au, In and Sb. In our tests it moved some heavy elements' by next to nothing, and Bi's in Bi₂Se₃ by over half."], "values": {"sites": {"Au1": {"isomer_shift_mm_per_s": null, "quadrupole_splitting_mm_per_s": 1.64, "Vzz_1e21_V_per_m2": 14.1, "asymmetry": 0.8, "Vzz_axis": "at 87° to its shortest bond (to In)"}, "Au2": {"isomer_shift_mm_per_s": null, "quadrupole_splitting_mm_per_s": 1.22, "Vzz_1e21_V_per_m2": 11.0, "asymmetry": 0.51, "Vzz_axis": "at 87° to its shortest bond (to Sb)"}, "Au3": {"isomer_shift_mm_per_s": null, "quadrupole_splitting_mm_per_s": -0.81, "Vzz_1e21_V_per_m2": -7.14, "asymmetry": 0.66, "Vzz_axis": "at 42° to its shortest bond (to In)"}, "Au4": {"isomer_shift_mm_per_s": null, "quadrupole_splitting_mm_per_s": 0.95, "Vzz_1e21_V_per_m2": 8.77, "asymmetry": 0.33, "Vzz_axis": "at 90° to its shortest bond (to Sb)"}}}, "structure": {"cell": {"a": 5.565, "b": 7.515, "c": 8.282, "alpha": 76.93, "beta": 72.38, "gamma": 81.63}, "sites": [["Au", "2i", 0.0048, 0.1929, 0.5064], ["Au", "2i", 0.2715, 0.9854, 0.1426], ["Au", "2i", 0.2873, 0.6402, 0.0184], ["Au", "2i", 0.456, 0.2275, 0.5975], ["In", "2i", 0.2714, 0.4993, 0.3588], ["Sb", "2i", 0.2389, 0.3061, 0.9198], ["Sb", "2i", 0.2414, 0.8864, 0.7125]], "relaxed_in": "r²SCAN", "starting_structure": "a calculated one from the Alexandria database"}, "ground_state": {"method": "r²SCAN", "program": "dft", "energy_above_hull_meV_per_atom": 82, "magnetic_order": "none"}, "notes_on_the_results": {"notes": ["The parameters are for atoms at rest. Velocities are for the γ ray of 77.3 keV. The splitting has the sign of eQVzz, for the ground level's tabulated quadrupole moment Q of +547 mb (Stone, IAEA, INDC(NDS)-0833, 2021). A site's number counts its element's sites in the structure's order.", "At Au1 the isomer shift comes out as +1.74 mm/s.", "At Au2 the isomer shift comes out as +1.21 mm/s.", "At Au3 the isomer shift comes out as +2.35 mm/s.", "At Au4 the isomer shift comes out as +2.23 mm/s.", "By Löwdin's projections in the DFT code, Au1's d orbitals hold 9.70 electrons, and dxy + dx²−y² − (dxz + dyz)/2 − dz² is −0.03, with z along the axis of Vzz; Au2's d orbitals hold 9.72 electrons, and dxy + dx²−y² − (dxz + dyz)/2 − dz² is −0.10, with z along the axis of Vzz; Au4's d orbitals hold 9.64 electrons, and dxy + dx²−y² − (dxz + dyz)/2 − dz² is −0.02, with z along the axis of Vzz. These counts move charge from anions to cations, so they compare only between sites with like neighbours, and to about 0.03 electron. A positive imbalance makes Vzz more positive, but uneven p orbitals, which aren't counted, often outweigh it.", "The isomer shift is against a source in Pt, from the density at the nucleus by a straight line that is fitted to the measured shifts of 12 sites. It misses those by nearly a fifth of their range, so the shift isn't given as a value."]}, "run_times": {"this_property": ["r²SCAN single point with electric field gradients (14 atoms, 672 k-points): 78 s on 16 vCPUs (Intel Xeon).", "r²SCAN single point with electric field gradients on a coarser k-mesh as a check (14 atoms, 300 k-points): 47 s on 16 vCPUs (Intel Xeon).", "r²SCAN single point (14 atoms, 300 k-points): 68 s on 16 vCPUs (Intel Xeon).", "Together these used 51 vCPU-minutes."]}}